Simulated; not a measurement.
{"formula": "LiAlO2", "space_group": "R-3m", "property": "Seebeck coefficient against doping and temperature", "of": {"carriers": "electrons"}, "method": {"name": "Boltzmann equation at a constant relaxation time, on HSE06's bands with spin–orbit coupling, as our own script fitted them to its levels and r²SCAN's", "program": "The DFT code and BoltzTraP2 26.3.1", "known_error": "In our only tests with gaps over 1 eV in r²SCAN, on three oxides and TiCoSb, whose gaps reach 2.2 eV, it fell short of all 14 measured coefficients, typically by a third."}, "notes": ["BoltzTraP2 interpolated the bands from 319 k-points that symmetry leaves distinct, and misses further points near the edges by about 3 meV.", "Each mass is that of one parabolic band with as many electrons and the same conductivity or Seebeck coefficient.", "The values without an axis are for grains of all orientations side by side.", "While one sign of carrier conducts, the coefficient depends on how the relaxation time changes with energy, and not on its length. The second set of values has scattering in proportion to the density of states, which in doped crystals missed measurements by more, nearly always falling short, and sometimes had the wrong sign.", "The highest power factor is sought among the dopings of 10¹⁷ to 10²¹ per cm³ that give the coefficient the carriers' own sign, and leave the Fermi level within 0.5 eV of the gap.", "Doping only moves the Fermi level in the static crystal's bands, which is crude at 10²¹ per cm³. Phonon drag and polarons are left out, and whether the crystal can be so doped or so heated isn't calculated.", "The remaining notes are on the crystal's structure and ground state.", "The measured crystal that matches it was made under high pressure, and may be only metastable at normal pressure.", "The gap in r²SCAN is typically 20 to 30% too narrow, by our tests."], "caution": "Some of these results are doubtful; see the notes after them.", "structure": {"cell": {"a": 2.797, "c": 14.162}, "sites": [["Li", "3a", 0, 0, 0], ["Al", "3b", 0, 0, 0.5], ["O", "6c", 0, 0, 0.2385]], "relaxed_in": "r²SCAN", "starting_structure": "a measured one from the Crystallography Open Database"}, "values": {"net_doping_per_cm3": [1e+18, 1e+19, 1e+20, 1e+21], "seebeck_coefficient_microvolt_per_K": {"300 K": [-411, -219, -72, null], "600 K": [-501, -305, -129, null], "900 K": [-554, -357, -172, null]}, "seebeck_coefficient_with_scattering_by_density_of_states_microvolt_per_K": {"300 K": [-361, -176, -47, null], "600 K": [-452, -258, -92, null], "900 K": [-505, -308, -129, null]}, "seebeck_coefficient_by_axis_microvolt_per_K": {"a": {"300 K": [-411, -220, -72, null], "600 K": [-501, -305, -129, null], "900 K": [-554, -358, -172, null]}, "c": {"300 K": [-410, -219, -71, null], "600 K": [-500, -304, -128, null], "900 K": [-553, -356, -170, null]}}, "conductivity_over_relaxation_time_1e18_per_ohm_m_s": {"300 K": [0.054, 0.54, 5.2, null], "600 K": [0.053, 0.53, 5.1, null], "900 K": [0.052, 0.52, 5.0, null]}, "conductivity_over_relaxation_time_by_axis_1e18_per_ohm_m_s": {"a": {"300 K": [0.061, 0.61, 5.9, null], "600 K": [0.06, 0.6, 5.8, null], "900 K": [0.059, 0.59, 5.7, null]}, "c": {"300 K": [0.04, 0.39, 3.8, null], "600 K": [0.039, 0.38, 3.7, null], "900 K": [0.037, 0.37, 3.6, null]}}, "fermi_level_above_the_conduction_band_bottom_eV": {"300 K": [-0.06, 0.01, 0.14, null], "600 K": [-0.17, -0.05, 0.13, null], "900 K": [-0.31, -0.12, 0.1, null]}, "conductivity_mass_in_electron_masses": {"300 K": [0.52, 0.52, 0.54, null], "600 K": [0.53, 0.53, 0.55, null], "900 K": [0.55, 0.55, 0.56, null]}, "seebeck_mass_in_electron_masses": {"300 K": [0.53, 0.53, 0.53, null], "600 K": [0.53, 0.53, 0.53, null], "900 K": [0.53, 0.53, 0.54, null]}, "highest_power_factor_over_relaxation_time_1e10_W_per_m_K2_s": {"300 K": 3.1, "600 K": 8.6, "900 K": 16}, "doping_at_that_power_factor_per_cm3": {"300 K": 3e+19, "600 K": 1e+20, "900 K": 2e+20}, "seebeck_coefficient_at_that_power_factor_microvolt_per_K": {"300 K": -130, "600 K": -132, "900 K": -133}, "gap_of_these_bands_eV": 8.42}, "ground_state": {"method": "r²SCAN", "program": "dft", "energy_above_hull_meV_per_atom": 0, "magnetic_order": "none"}, "notes_on_the_results": {"notes": ["The bands are r²SCAN's, corrected by a fit to HSE06's own levels at 76 k-points. Near the edges the fit misses a point that is left out of it by about 1 meV, on average.", "The bands have a gap of 8.42 eV, against a gap of 7.47 eV in r²SCAN with spin–orbit coupling.", "Within 0.3 eV of their bottom, the conduction bands have minima at Γ (one valley).", "A null Seebeck coefficient at one doping is where the Fermi level would lie over 0.5 eV beyond the gap, which wasn't calculated."]}, "run_times": {"this_property": ["r²SCAN+SOC single point with band energies, 5 runs (4 atoms, 256 k-points): from 3 s (bands at 8 k-points) to 8 s (bands at 197 k-points) on 4 vCPUs (AMD EPYC), summing to 28 s.", "Gaussian-process model of a hybrid's correction to the bands, 3 runs: 1 s each on 4 vCPUs (AMD EPYC), summing to 3 s.", "HSE06+SOC single point with band energies, 2 runs (4 atoms, 196 k-points, light settings): 13 s (bands at 20 k-points) and 15 s (bands at 28 k-points) on 16 vCPUs (AMD EPYC).", "BoltzTraP2, band interpolation and Boltzmann transport (4 atoms, 6 bands, 319 irreducible k-points): 15 s on 4 vCPUs (AMD EPYC).", "BoltzTraP2, band interpolation and search for valleys (4 atoms, 6 bands, 319 irreducible k-points): 9 s on 4 vCPUs (AMD EPYC).", "Together these used 11 vCPU-minutes."]}}